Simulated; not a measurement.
{"formula": "SrLaTa2O3N3", "space_group": "P1", "property": "spontaneous polarisation and its reversal", "method": {"name": "r²SCAN, by the Berry phase along a path from a relaxed non-polar structure, at 0 K", "program": "The DFT code, with our own scripts for that structure, the path, the branch and the barrier", "known_error": "In our tests on 22 ferroelectric phases, the polarisation at 0 K was typically 28% from the one measured at finite temperature and usually too high, by half or more in all five with barriers under 5 meV per atom. At worst it was 6.6 times the measured one in SrBi₂Ta₂O₉ and 3.5 times in Sn₂P₂S₆, or 1.9 and 2.3 times other published values, which we took up only after seeing those misses. No measurement tests the barrier or the field."}, "notes": ["The polarisation is the change from the reference, a non-polar structure halfway to the reversed crystal, on the one branch that the Berry phase follows over 6 points of a path from there to the crystal, which are interpolated and not relaxed. It is the charge that this route carries, and one that moves other atoms, or turns whole molecules, can give another size or the opposite sign.", "The components add as vectors along the cell's oblique axes, and so aren't projections.", "The reference was relaxed with its symmetry held, and is given with its own axes, origin and order of sites.", "The reference is the top of the path. Another route could be easier.", "The ideal field comes from the path's steepest slope of the energy against the polarisation, with the whole crystal turning over at once. Real crystals switch at far lower fields, by moving the walls between domains, if they don't break down first.", "References were sought only in the crystal's primitive cell. An antipolar order that needs a larger cell wasn't tried, and could lie far lower, even below the crystal.", "The values leave out spin–orbit coupling.", "The remaining notes are on the crystal's structure and ground state.", "The gap in r²SCAN is typically 20 to 30% too narrow, by our tests."], "caution": "Some of these results are doubtful; see the notes after them.", "structure": {"cell": {"a": 5.646, "b": 5.652, "c": 8.292, "alpha": 89.95, "beta": 89.92, "gamma": 89.09}, "sites": [["Sr", "1a", 0, 0, 0], ["Sr", "1a", 0.5019, 0.5237, 0.4972], ["La", "1a", 0.505, 0.4974, 0.9989], ["La", "1a", 1.0023, 0.0331, 0.5009], ["Ta", "1a", 0.0063, 0.5191, 0.755], ["Ta", "1a", 0.4925, 0, 0.7563], ["Ta", "1a", 0.505, 0.0224, 0.2557], ["Ta", "1a", 0.9945, 0.5061, 0.2555], ["O", "1a", 0.1999, 0.2154, 0.7583], ["O", "1a", 0.214, 0.2238, 0.2126], ["O", "1a", 0.2932, 0.7127, 0.2142], ["O", "1a", 0.7055, 0.2941, 0.7195], ["O", "1a", 0.786, 0.8013, 0.7069], ["O", "1a", 0.7949, 0.8043, 0.2647], ["N", "1a", 0.0307, 0.4905, 0.4858], ["N", "1a", 0.2871, 0.7149, 0.7561], ["N", "1a", 0.4413, 0.0126, 0.4845], ["N", "1a", 0.53, 0.0046, 0.9855], ["N", "1a", 0.7158, 0.2934, 0.2516], ["N", "1a", 0.9438, 0.5239, 0.985]], "relaxed_in": "r²SCAN", "starting_structure": "a calculated one from the Materials Project"}, "values": {"spontaneous_polarisation_μC_per_cm2": 47.9, "switching_barrier_upper_bound_meV_per_atom": 8.2, "polar_well_depth_upper_bound_meV_per_atom": 8.2, "ideal_switching_field_upper_bound_MV_per_cm": 3.2, "its_components_along_the_axes_μC_per_cm2": {"a": 10.1, "b": 8.0, "c": 46.0}, "quanta_between_branches_μC_per_cm2": {"a": 34.2, "b": 34.2, "c": 50.2}, "shifts_along_the_polarisation_Å": {"Sr1": 0.16, "Sr2": 0.16, "La1": 0.15, "La2": 0.2, "Ta1": 0.2, "Ta2": 0.22, "Ta3": 0.21, "Ta4": 0.22, "O1": 0.28, "O2": -0.12, "O3": -0.09, "O4": -0.12, "O5": -0.18, "O6": 0.24, "N1": 0.07, "N2": 0.19, "N3": -0.02, "N4": 0.08, "N5": 0.2, "N6": -0.01}, "reference_band_gap_eV": 0.45, "reference_energy_above_the_crystal_meV_per_atom": 8.2, "reference_structure": {"space_group": "C2/m", "cell": {"a": 7.91, "b": 8.018, "c": 8.26, "beta": 90.02}, "sites": [["Sr", "2a", 0, 0, 0], ["Sr", "2d", 0, 0.5, 0.5], ["La", "2b", 0, 0.5, 0], ["La", "2c", 0, 0, 0.5], ["Ta", "8j", 0.2499, 0.2414, 0.2499], ["O", "4i", 0.3079, 0, 0.7541], ["O", "8j", 0.0032, 0.1957, 0.7465], ["N", "4e", 0.25, 0.25, 0], ["N", "4f", 0.25, 0.25, 0.5], ["N", "4i", 0.2948, 0, 0.2474]]}}, "ground_state": {"method": "r²SCAN", "program": "dft", "energy_above_hull_meV_per_atom": 44, "magnetic_order": "none"}, "notes_on_the_results": {"notes": ["The shifts of the crystal's sites run from the reference to the crystal, and are measured from the mean of the O atoms. The largest shift in any direction is 0.33 Å, of N.", "The path has a gap at every point that was calculated.", "Another reference, in space group P-1, lies 37.7 meV per atom above the crystal. Its unrelaxed path's barrier is 37.7 meV per atom. It gives the same polarisation.", "The search went on to far references, which take a large shear, or a shift of over 1.2 Å for some atom or 0.56 Å as a root mean square, but any that DFT was given couldn't be relaxed, or changed too far as it relaxed."]}, "run_times": {"this_property": ["r²SCAN relaxation, 9 runs (20 atoms): from 10 s (36 k-points, 8 steps) to 1.9 min (36 k-points, 23 steps) on 16 vCPUs (Intel Xeon), summing to 4.6 min.", "r²SCAN single point, 3 runs (20 atoms): from 14 s (150 k-points) to 23 s (112 k-points) on 16 vCPUs (Intel Xeon), summing to 56 s.", "r²SCAN single point with band energies, 4 runs (20 atoms, 96 k-points): from 12 s (bands at 5 k-points) to 33 s (bands at 259 k-points) on 16 vCPUs (Intel Xeon), summing to 87 s.", "r²SCAN single point with Berry-phase polarisation, 12 runs (20 atoms, 180 k-points): 16 to 51 s each on 16 vCPUs, summing to 6.8 min.", "The learned potential PET-OMat, screening of polarisation-switching paths (20 atoms, 2 paths): 37 s on 4 vCPUs (AMD EPYC).", "Together these used 3.7 vCPU-hours."]}}